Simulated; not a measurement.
{"formula": "NaW7O17(PO4)2", "space_group": "P1", "property": "magnetic ground state among collinear orders", "method": {"name": "r²SCAN+U (U = 3 eV on W)", "program": "dft", "known_error": "On oxides and halides with a U in our tests, it told rightly whether a magnet has a net moment or is an antiferromagnet in 158 of 184, missed measured ordered moments by 0.3 μB on average, and gave an order to 10 of 11 that really have none. Its competing phases and elements may have used any of our builds. Put on one zero, their energies agreed within 0.13 meV per atom in nine of ten, but about one magnetic run in fifty ended in another state."}, "notes": ["The moments are spins alone, and a site's is that within a sphere whose radius is about 0.4 of its atom's shortest bond. That holds only a third to three quarters of a 4d or 5d ion's spin.", "A label such as W1 counts that element's sites, in the structure's order.", "The values with spin–orbit coupling rest on a further run, with no atom moved and the spins started along c. All the others leave it out.", "The polarisation is averaged over about 0.1 eV.", "The magnetic orders were compared without spin–orbit coupling, which is strong on W, and can change which is lowest.", "A U can give moments to a compound with one d electron that really has none, as it does the metal SrVO₃, and VO₂, whose ions really pair."], "caution": "Some of these results are doubtful; see the notes after them.", "values": {"magnetic_order": "ferrimagnetic", "kind_of_order_is_decided_in_this_method": true, "net_moment_μB_per_formula_unit": 0.19, "magnetisation_T": 0.005, "site_moments_μB": {"W1": [0.04, -0.04], "W2": [0.17, -0.11], "W3": [0.12, -0.07], "W4": [0.05, -0.05], "W5": [0.07, -0.07], "W6": [0.41, -0.37], "W7": [0.09, -0.09], "O8": [0.07, -0.07], "O12": [0.05, -0.05], "O16": [0.05, -0.05], "O17": [0.05, -0.05], "O21": [0.05, -0.05], "O24": [0.06, -0.06]}, "spin_polarisation_at_fermi_level_percent": 30, "with_spin_orbit": {"sizes_of_spin_moments_μB": {"W": {"from": 0.03, "to": 0.36}}, "net_spin_moment_μB_per_formula_unit": 0.18}, "without_it_on_the_same_k_points": {"sizes_of_spin_moments_μB": {"W": {"from": 0.02, "to": 0.42}}, "net_spin_moment_μB_per_formula_unit": 0.28}, "list_of_orders": [{"order": "spins opposed in none of the W6–W6 pairs at 5.31 Å and all at 6.59 Å (0.3 μB on only half of the W)", "energy_meV_per_magnetic_atom": -27}, {"order": "parallel spins on W6 with the smaller W6 opposed (0.3 μB on only 1/4 of the W)", "energy_meV_per_magnetic_atom": -10.8}, {"order": "parallel spins (0.1 μB on W)", "energy_meV_per_magnetic_atom": 0}]}, "structure": {"cell": {"a": 5.313, "b": 6.595, "c": 13.806, "alpha": 96.12, "beta": 100.71, "gamma": 90.18}, "sites": [["Na", "1a", -0.0491, -0.0521, -0.0305], ["W", "1a", 0.03, 0.5177, 0.16], ["W", "1a", 0.1378, 0.9074, 0.3856], ["W", "1a", 0.2452, 0.3046, 0.6044], ["W", "1a", 0.3542, 0.6916, 0.8322], ["W", "1a", 0.5882, 0.2101, 0.2723], ["W", "1a", 0.6913, 0.6066, 0.4952], ["W", "1a", 0.7957, 0.0033, 0.7188], ["P", "1a", 0.5063, 0.8096, 0.0808], ["P", "1a", 0.8769, 0.4043, 0.9133], ["O", "1a", 0.0706, 0.554, 0.8891], ["O", "1a", 0.0822, 0.7079, 0.2656], ["O", "1a", 0.1125, 0.871, 0.7883], ["O", "1a", 0.1922, 0.1057, 0.4963], ["O", "1a", 0.2676, 0.3423, 0.2068], ["O", "1a", 0.2983, 0.5091, 0.725], ["O", "1a", 0.3114, 0.6633, 0.1056], ["O", "1a", 0.3832, 0.7413, 0.4461], ["O", "1a", 0.3958, 0.0443, 0.3286], ["O", "1a", 0.4141, 0.8543, 0.9715], ["O", "1a", 0.4981, 0.1344, 0.6808], ["O", "1a", 0.5054, 0.4318, 0.5601], ["O", "1a", 0.5152, 0.0149, 0.1434], ["O", "1a", 0.6098, 0.4966, 0.8998], ["O", "1a", 0.6195, 0.832, 0.8026], ["O", "1a", 0.6337, 0.4103, 0.3754], ["O", "1a", 0.7491, 0.8033, 0.6168], ["O", "1a", 0.7648, 0.3876, 0.1929], ["O", "1a", 0.7783, 0.7255, 0.0879], ["O", "1a", 0.8708, 0.1962, 0.8523], ["O", "1a", 0.8771, 0.7819, 0.431], ["O", "1a", 0.8884, 0.0827, 0.3115], ["O", "1a", 0.959, 0.3587, 0.0221], ["O", "1a", 0.9996, 0.471, 0.5448], ["O", "1a", 0.9903, 0.1696, 0.6643]], "relaxed_in": "r²SCAN+U (U = 3 eV on W)", "starting_structure": "a calculated one from the Alexandria database"}, "ground_state": {"method": "r²SCAN+U", "program": "dft", "energy_above_hull_meV_per_atom": 0}, "notes_on_the_results": {"notes": ["By their coarse meshes of k-points, the list's energies can be several meV off.", "The crystal's relaxation moved far from the starting structure.", "Spins are parallel out to 5.31 Å, and opposed in all of the W6–W6 pairs at 6.60 Å and in all at 8.46 Å. That leaves out the W atoms with smaller moments. The pairs that O bridges at over 140° are W–O–W at 3.72 Å (163 to 166°), all parallel.", "This is the lowest state found from 22 collinear starts. The list's distances and energies, per magnetic atom, are from rougher runs with fewer k-points, on the structure relaxed from parallel spins. The order that ends lowest has none of W6–W6 at 5.31 Å, all of W2–W6 at 5.37 Å and all of W6–W6 at 6.59 Å opposed. With the two compared states relaxed and with the full k-points, this state lies 42 meV per magnetic atom below the state that is the list's zero. The list leaves out the state without moments, which lies at +27. The atoms that count as magnetic here are 1/7 of the W.", "In its magnetic order, a distortion shifts atoms by up to 0.01 Å, which is averaged out in the structure that is given.", "The electrons with a U may settle in several states, and this is the lowest that a search found in this cell. A run that starts from free atoms' orbitals, with high parallel spins, ends instead in another metallic state. That lies 3 meV per atom above the lowest state that a search of the orbitals finds, with both on a starting guess that a learned potential had relaxed and DFT hadn't.", "The ground state's Fermi level lies about 1.0 eV above a gap of about 1.8 eV, with 6 electrons between them for every 70 atoms.", "The crystal comes out as a metal with its U, which suits insulators: a U favours moments, and an order of charges or orbitals that would open a gap can be missed."]}}